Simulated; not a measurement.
{"formula": "Ag2InTeSe4", "space_group": "I-4m2", "property": "orbital make-up of the electronic states", "method": {"name": "r²SCAN, with Löwdin's projections of the states", "program": "our DFT code", "known_error": "In our tests on 61 crystals, our DFT code and VASP agreed within 0.05 eV on a centre and 1 point on a share nine times in ten, but another choice of orbitals often changes a share by 10 to 60% of itself, and typically moves a centre by 0.1 eV, or by 0.3 for an early metal's d and 0.7 for a metal's p."}, "notes": ["Our DFT code projects the states on free atoms' orbitals, made orthogonal by Löwdin's method, and our own script averages over energy, so counts and shares are approximate.", "A shell's centre is the mean energy of the middle 80% of its filled states, over all its element's atoms, and its marks are the means around their 10% and 90% points. Its count includes its share of the bonds, so a formally empty shell has one too.", "Energies are from the Fermi level, and states are counted down to −12 eV, or −17 for In 5s, In 5p, Te 5s, Te 5p and Se 4p. A shell may have gaps between its marks, so its centre is a mean and needn't be a level. Weight in a distant band can pull a mark far out, and the centre too.", "Densities of states are of both spins, and are converged to about 5%, except beside narrow peaks and in dips. Those at the Fermi level are averaged over about 0.1 eV, so beside a steep edge they take in its tail.", "The rest of the states lies in shells that aren't named, such as most elements' outer s, or in no orbital, as between the atoms. Most metals' empty p shells aren't projected on, so their neighbours' counts and shares take in part of that weight.", "These states are calculated without spin–orbit coupling, which would split In 5p, Se 4p and Te 5p."], "values": {"filled_shells": {"Ag 4d": {"electrons_per_atom": 9.8, "centre_eV": -3.91, "lower_mark_eV": -4.9, "upper_mark_eV": -2.6}, "In 5s": {"electrons_per_atom": 1.2, "centre_eV": -5.64, "lower_mark_eV": -11.0, "upper_mark_eV": -1.3}, "In 5p": {"electrons_per_atom": 1.5, "centre_eV": null, "lower_mark_eV": null, "upper_mark_eV": -2.0}, "Te 5s": {"electrons_per_atom": 1.9, "centre_eV": -11.67, "lower_mark_eV": -14.8, "upper_mark_eV": -5.2}, "Te 5p": {"electrons_per_atom": 3.4, "centre_eV": null, "lower_mark_eV": null, "upper_mark_eV": -1.1}, "Se 4p": {"electrons_per_atom": 4.6, "centre_eV": -3.36, "lower_mark_eV": -6.0, "upper_mark_eV": -1.0}}, "states_at_the_fermi_level_per_eV_per_atom": 0.28, "mean_states_per_eV_per_atom_in_ranges_from_the_fermi_level": {"−1.5 to 0 eV": 0.43, "−0.3 to 0 eV": 0.29, "0 to 0.3 eV": 0.29, "0 to 1.5 eV": 0.28}, "shares_at_the_fermi_level_percent": {"Se 4p": 51, "Te 5p": 18, "Ag 4d": 9, "In 5s": 9, "In 5p": 3, "Te 5s": 2, "the rest": 7}, "states_at_the_fermi_level_per_eV_per_atom_of_its_element": {"Ag 4d": 0.1, "In 5s": 0.2, "In 5p": 0.057, "Te 5s": 0.045, "Te 5p": 0.41, "Se 4p": 0.29}}, "structure": {"cell": {"a": 5.701, "c": 11.447}, "sites": [["Ag", "2a", 0, 0, 0], ["Ag", "2c", 0, 0.5, 0.25], ["In", "2b", 0, 0, 0.5], ["Te", "2d", 0, 0.5, 0.75], ["Se", "4e", 0, 0, 0.2557], ["Se", "4f", 0, 0.5, 0.5031]], "relaxed_in": "r²SCAN", "starting_structure": "a calculated one from the Alexandria database"}, "ground_state": {"method": "r²SCAN", "program": "our DFT code", "energy_above_hull_meV_per_atom": 65, "magnetic_order": "none"}, "notes_on_the_results": {"notes": ["Part of In 5p lies far down, among the s bands, which pull its lower mark down to −14.1 eV, and can pull its centre too, which comes out at −6.69 eV, so neither is given as a value.", "Part of Te 5p lies far down, among the s bands, which pull its lower mark down to −9.3 eV, and can pull its centre too, which comes out at −4.27 eV, so neither is given as a value.", "Within 1.5 eV of the Fermi level the density of states, per eV and atom and averaged over about 0.1 eV, is highest (0.61) at −1.45 eV. Within 1.5 eV of the Fermi level it is lowest (0.13) at +0.55 eV."]}, "run_times": {"this_property": ["Our DFT code, r²SCAN single point with density of states (8 atoms, 7×7×7 k-mesh, 13×13×13 k-mesh for the density of states): 34 s on 16 vCPUs (AMD EPYC)."]}}